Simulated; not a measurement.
{"formula": "Fe2Rh4InAl", "space_group": "P4/mmm", "property": "orbital make-up of the electronic states", "method": {"name": "r²SCAN, with Löwdin's projections of the states", "program": "our DFT code", "known_error": "In our tests on 61 crystals, our DFT code and VASP agreed within 0.05 eV on a centre and 1 point on a share nine times in ten, but another choice of orbitals often changes a share by 10 to 60% of itself, and typically moves a centre by 0.1 eV, or by 0.3 for an early metal's d and 0.7 for a metal's p."}, "notes": ["Our DFT code projects the states on free atoms' orbitals, made orthogonal by Löwdin's method, and our own script averages over energy, so counts and shares are approximate.", "A shell's centre is the mean energy of the middle 80% of its filled states, over all its element's atoms, and its marks are the means around their 10% and 90% points. Its count includes its share of the bonds, so a formally empty shell has one too.", "Energies are from the Fermi level, and states are counted down to −12 eV, or −17 for In 5s, In 5p and Al 3p. A shell may have gaps between its marks, so its centre is a mean and needn't be a level. Weight in a distant band can pull a mark far out, and the centre too.", "Densities of states are of both spins, and are converged to about 5%, except beside narrow peaks and in dips. Those at the Fermi level are averaged over about 0.1 eV, so beside a steep edge they take in its tail.", "The rest of the states lies in shells that aren't named, such as most elements' outer s, or in no orbital, as between the atoms. Most metals' empty p shells aren't projected on, so their neighbours' counts and shares take in part of that weight.", "These states are calculated without spin–orbit coupling, which would split In 5p.", "The remaining notes are on the crystal's structure and ground state.", "r²SCAN puts the magnetic metals Cr, Fe and Co too low in energy beside many of their compounds, so one that has been made can seem unstable, most of all where that element is among its competing phases.", "r²SCAN can give a metal moments that are too large, or that the real one lacks, and can choose the wrong order."], "values": {"filled_shells": {"Fe 3d": {"electrons_per_atom": 6.4, "centre_eV": -4.08, "lower_mark_eV": -5.6, "upper_mark_eV": -1.7}, "Rh 4d": {"electrons_per_atom": 8.4, "centre_eV": -3.05, "lower_mark_eV": -5.3, "upper_mark_eV": -1.4}, "In 5s": {"electrons_per_atom": 1.2, "centre_eV": -6.97, "lower_mark_eV": -8.8, "upper_mark_eV": -2.5}, "In 5p": {"electrons_per_atom": 2.3, "centre_eV": -4.01, "lower_mark_eV": -6.5, "upper_mark_eV": -1.3}, "Al 3p": {"electrons_per_atom": 2.2, "centre_eV": -4.16, "lower_mark_eV": -6.4, "upper_mark_eV": -1.4}}, "states_at_the_fermi_level_per_eV_per_atom": 0.41, "mean_states_per_eV_per_atom_in_ranges_from_the_fermi_level": {"−1.5 to 0 eV": 0.5, "−0.3 to 0 eV": 0.34, "0 to 0.3 eV": 0.44, "0 to 1.5 eV": 0.93}, "shares_at_the_fermi_level_percent": {"Rh 4d": 45, "Fe 3d": 36, "Al 3p": 6, "In 5p": 5, "In 5s": 1, "the rest": 8}, "states_at_the_fermi_level_per_eV_per_atom_of_its_element": {"Fe 3d": 0.59, "Rh 4d": 0.37, "In 5s": 0.02, "In 5p": 0.18, "Al 3p": 0.19}}, "structure": {"cell": {"a": 4.225, "c": 6.331}, "sites": [["Fe", "1a", 0, 0, 0], ["Fe", "1d", 0.5, 0.5, 0.5], ["Rh", "4i", 0, 0.5, 0.2338], ["In", "1b", 0, 0, 0.5], ["Al", "1c", 0.5, 0.5, 0]], "relaxed_in": "r²SCAN", "starting_structure": "a calculated one from the Open Quantum Materials Database"}, "ground_state": {"method": "r²SCAN", "program": "our DFT code", "energy_above_hull_meV_per_atom": 7, "magnetic_order": "ferromagnetic"}, "notes_on_the_results": {"notes": ["Within 1.5 eV of the Fermi level the density of states, per eV and atom and averaged over about 0.1 eV, is highest (1.43) at the lower end of that range. Within 1.5 eV of the Fermi level it is lowest (0.11) at −0.45 eV."]}, "run_times": {"this_property": ["Our DFT code, r²SCAN single point with density of states (8 atoms, 486 k-points, 2,816-point k-mesh for the density of states, spin-polarised): 46 s on 16 vCPUs (AMD EPYC)."]}}